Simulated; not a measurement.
{"what": "Modifying a surface, as before an etch: added Cl, on bare Ir(100)", "coverage": "8 Cl atoms in the cell, which is 6.8 per nm², or 1/2 for each (1×1) cell of the unreconstructed face", "series": "The coverage changes, through 1, 4, 8, 12, 16 and 24 in the cell.", "method": "Plane-wave PAW DFT in our DFT code, with a smooth cutoff centred on 570 eV, a Γ-centred 3×3 mesh, a dipole correction, and Gaussian smearing of 0.2 eV, extrapolated to zero. Slabs and gases were relaxed in r²SCAN+rVV10. RPBE and rev-vdW-DF2 are single points on the r²SCAN+rVV10 structures and lattice, and of those only rev-vdW-DF2 has dispersion. The cell keeps the untreated lattice, so a modified layer can be strained. Energies have no zero-point, thermal or spin–orbit terms, and none is a barrier. Each slab's energy had a search for lower electronic states, spin-polarised ones included. Each gas is the lowest of a few shapes, in each functional's own lowest spin, which needn't be the measured ground state.", "starting_surface": "Ir₈₀, over 117.6 Å². The slab was cut from the bulk crystal, with 5 atomic layers. The lowest 2 are held at the bulk's places. It lacks any reconstruction that needs a larger cell or another number of atoms, which the real clean face can have.", "search": "Basin hopping with short anneals, on the learned potentials PET-MAD-XS and PET-MAD-S (1.6), which have no spin, tried 17,075 structures, with the added atoms on the surface, in its bonds and beneath it. The lowest structures with other added elements were also tried here, first on a learned potential. The surface's own atoms could move, but none was added or lost. A structure didn't count if a molecule had come off, if two like added atoms had bonded, if one lay among the held atoms, or if it stood over 6 Å above the starting top. DFT calculated 16 of them and relaxed 5, with PET-MAD-S choosing the optimiser's steps. DFT ranked them without spin, apart from the few that had a search for lower states. The lowest in this cell needn't be the real surface's form, nor one that it can reach.", "known_errors": "This kind's check against measurements passed for structures, and missed for energies and levels. In r²SCAN+rVV10, 25 bond lengths of adatoms on metals, Si and Ge were off by a mean 1.3% (0.03 Å), and the commonest site was right in all 30 layers, though for I on Ni(100) the lowest structure was a rebuilt one, and not the measured overlayer. It overbound H, O, Cl and I on metals by a mean 12% of the bond to the free atom (0.41 eV in 14 cases, against a mark of 8%), and by 28% in the four with a halogen. On those 14, rev-vdW-DF2 erred by 12% and RPBE by 5%. They take the lowest calculated coverage, which can be below the measured one. In r²SCAN+rVV10, eight changes of a work function, ionisation energy or electron affinity were off by a mean 38% (0.51 eV, against a mark of 25%), and 11 of 12 measured signs were right. The largest error was 87% (2.6 eV), for O on diamond, where the search found a rebuilt layer that the real surface needn't have. Against nine measured enthalpies of reactions among main-group gases, the bare electronic energies were off by a mean 2% (0.16 eV) in r²SCAN+rVV10, 8% in RPBE, 5% in rev-vdW-DF2 and 2% in HSE06. Against four of tungsten's fluorides, which also lack spin–orbit coupling, r²SCAN+rVV10 overbound by a mean 7% (0.9 eV). Removal energies haven't been checked against measurements, and aren't etch rates. They can jump by several eV between coverages, with how well the hole heals. Of about 1,600 whose remaining atoms another calculation also reached, a fifth were over 10% lower with the rest in its lowest known form. RPBE's removal energies can be far below the others'. In one test each on Si, TiN and HfO₂, relaxing the slabs in RPBE at its own volume raised them by 1, 5 and 19% (up to 0.65 eV), which closed under a fifth of that difference. A second search, twice as hard and from another seed, ended over 0.05 eV a cell above or below the first in 3 of 78 plain overlayers, and in 33 of 76 rebuilt layers. Those 33 differed by a median 3% of the mean reaction energy (0.04 eV), and four by over 10%. On the same structures and one k-point, VASP differed from our DFT code by a mean 0.7% in both 173 reaction energies (0.01 eV) and 100 removal energies (0.03 eV).", "lowest_structure_in_r²SCAN+rVV10": "The added atoms lie on the surface, and break none of its back bonds.", "reaction_energies_eV (negative is downhill)": [{"reaction": "1/2 Cl₂(g) → Cl(surface)", "mean_from_the_starting_surface": {"r²SCAN+rVV10": -2.31, "RPBE": -1.54, "rev-vdW-DF2": -2.04}, "methods_on_its_sign": "they agree", "mean_from_4_to_8_in_the_cell": {"r²SCAN+rVV10": -2.27, "RPBE": -1.48, "rev-vdW-DF2": -2.01}}, {"reaction": "Cl(g) → Cl(surface)", "mean_from_the_starting_surface": {"r²SCAN+rVV10": -3.62, "RPBE": -2.83, "rev-vdW-DF2": -3.45}, "methods_on_its_sign": "they agree"}, {"reaction": "HCl(g) → Cl(surface) + 1/2 H₂(g)", "mean_from_the_starting_surface": {"r²SCAN+rVV10": -1.35, "RPBE": -0.63, "rev-vdW-DF2": -1.18}, "methods_on_its_sign": "they agree"}], "taking_off_an_atom": {"about": "The energy to take one atom of the surface into the gas, alone or with ligands from within 5 Å. PET-MAD-S ranked up to 12 unlike atoms that have enough within that reach, mostly with only their own and the nearest others, and DFT relaxed what the easiest of those left behind. That had no further search, so each value is an upper bound on its reaction's energy in this cell. A lone atom was taken from a modified site. Bonds and moves are net changes, since a like atom can drop into the hole. Only these products were tried.", "from_this_surface": [{"leaves_as": "Ir(g)", "its_unpaired_electrons_in_r²SCAN+rVV10": 3, "energy_eV": {"r²SCAN+rVV10": 8.03, "RPBE": 6.8, "rev-vdW-DF2": 8.14}, "methods_on_the_sign": "they agree", "bonds_cut": {"Ir–Ir": 8, "Ir–Cl": 1}, "net_bonds_gained_by_the_rest": {"Ir–Cl": 1}, "atoms_tried": 1, "largest_move_of_the_rest_Å": 1.06}, {"leaves_as": "IrCl₃(g)", "its_unpaired_electrons_in_r²SCAN+rVV10": 2, "energy_eV": {"r²SCAN+rVV10": 8.11, "RPBE": 5.16, "rev-vdW-DF2": 7.58}, "methods_on_the_sign": "they agree", "bonds_cut": {"Ir–Ir": 8, "Ir–Cl": 5}, "its_ligands": "It had 1 of its 3 ligands, and took 2 from other atoms.", "atoms_tried": 1, "largest_move_of_the_rest_Å": 0.12}], "from_the_starting_surface": [{"leaves_as": "Ir(g)", "its_unpaired_electrons_in_r²SCAN+rVV10": 3, "energy_eV": {"r²SCAN+rVV10": 8.32, "RPBE": 7.08, "rev-vdW-DF2": 8.44}, "methods_on_the_sign": "they agree", "bonds_cut": {"Ir–Ir": 8}, "atoms_tried": 1, "largest_move_of_the_rest_Å": 0.06}]}, "the_modified_layer": {"about": "All in r²SCAN+rVV10, as means over each group. For the surface's own atoms, two numbers are the values before and after the modification. Bonds are judged by distance. A back bond joins two of the starting surface's atoms, other than H and terminal groups, and counts as broken once it's 25% longer or another atom has gone into it. ICOHP (more negative for a stronger covalent bond, and not a bond energy) and the bond order ICOBI come from our DFT code's own, still provisional projection, and compare only between bonds of the same elements. Bader's charges are left out where their basins are in doubt. Löwdin's depend on the projection, and show only trends.", "added_atoms": [{"atoms": "8 Cl, bonded to 2 Ir", "height_over_those_Å": 1.94, "Bader_charge_e": -0.38, "Löwdin_charge_e": -0.22, "Cl–Ir": {"length_Å": 2.391, "ICOHP_eV": -2.47, "ICOBI": 0.35}}], "lowest_and_highest_added_atom_over_the_starting_top_Å": [1.98, 1.98], "mean_distance_to_the_nearest_like_added_atom_Å": {"Cl": 3.83}, "the_surface's_atoms": [{"atoms": "16 Ir, bonded to 1 Cl of the added atoms", "rise_Å": 0.03, "Bader_charge_e": [-0.06, 0.14], "change_of_Löwdin_charge_e": 0.14, "back_bonds_an_atom": {"before": 8.0, "kept": 8.0}, "kept_back_bonds": {"to": "Ir", "length_Å": [2.673, 2.685], "ICOHP_eV": [-1.62, -1.53], "ICOBI": [0.297, 0.278]}}], "broken_back_bonds_in_the_cell": 0}, "levels_eV": {"work_function_before_and_after": {"r²SCAN+rVV10": [5.73, 5.48], "RPBE": [5.4, 5.19], "rev-vdW-DF2": [5.8, 5.49]}, "its_change": {"r²SCAN+rVV10": -0.26, "RPBE": -0.21, "rev-vdW-DF2": -0.32}}, "other_structures": {"others_that_r²SCAN+rVV10_relaxed_to_within_0.01_to_0.2_eV_a_cell": 0, "some_with_other_sites_or_bonds (which needn't be the next lowest)": [{"r²SCAN+rVV10_energy_above_this_one_eV_a_cell": 1.33, "added_atoms": "7 Cl bonded to 2 Ir; 1 Cl bonded to 1 Ir. Broken bonds of the surface's own: 8. New ones: 4."}]}, "structure": {"about": "Relaxed in r²SCAN+rVV10, in Cartesian Å, and without its 32 deepest atoms.", "cell": [[10.844, 0.0, 0.0], [0.0, 10.844, 0.0], [0.0, 0.0, 27.0]], "added": ["Cl 9.49 8.13 11.56", "Cl 8.13 4.07 11.56", "Cl 5.42 6.78 11.56", "Cl 6.78 0.00 11.56", "Cl 4.07 2.71 11.56", "Cl 2.71 9.49 11.56", "Cl 0.00 1.35 11.56", "Cl 1.35 5.42 11.56"], "others": ["Ir 6.77 9.45 9.62", "Ir 6.74 4.06 9.62", "Ir 9.49 6.74 9.62", "Ir 9.45 1.35 9.62", "Ir 1.35 4.03 9.62", "Ir 1.32 9.49 9.62", "Ir 4.06 1.32 9.62", "Ir 4.03 6.77 9.62", "Ir 6.81 6.78 9.62", "Ir 6.78 1.39 9.62", "Ir 9.49 9.52 9.62", "Ir 9.52 4.07 9.62", "Ir 1.36 6.81 9.62", "Ir 4.07 4.10 9.62", "Ir 4.10 9.49 9.62", "Ir 1.39 1.36 9.62", "Ir 5.41 8.16 7.77", "Ir 5.45 2.70 7.77", "Ir 8.12 5.45 7.77", "Ir 8.16 10.83 7.77", "Ir 10.83 2.74 7.77", "Ir 0.03 8.12 7.77", "Ir 2.69 0.03 7.77", "Ir 2.74 5.41 7.77", "Ir 5.44 5.39 7.77", "Ir 5.40 0.02 7.77", "Ir 8.11 8.15 7.77", "Ir 8.15 2.68 7.77", "Ir 0.02 10.82 7.77", "Ir 10.82 5.44 7.77", "Ir 2.68 2.73 7.77", "Ir 2.73 8.11 7.77", "Ir 4.07 4.08 5.84", "Ir 4.08 9.49 5.84", "Ir 6.79 6.78 5.84", "Ir 6.78 1.36 5.84", "Ir 9.50 4.07 5.84", "Ir 1.37 1.36 5.84", "Ir 1.36 6.79 5.84", "Ir 4.06 6.78 5.84", "Ir 4.07 1.35 5.84", "Ir 6.77 4.07 5.84", "Ir 6.78 9.48 5.84", "Ir 9.49 9.50 5.84", "Ir 9.48 1.36 5.84", "Ir 9.49 6.77 5.84", "Ir 1.35 9.49 5.84", "Ir 1.36 4.06 5.84"]}, "run_times": ["r²SCAN+rVV10 relaxation of the starting surface in our DFT code, with other functionals' single points (80 atoms): 6,289 s on 16 vCPUs (Intel Xeon).", "r²SCAN+rVV10 relaxations of a gas in our DFT code, with other functionals' single points, 6 runs (1 to 4 atoms): 29 to 1,670 s each on 8 vCPUs (AMD EPYC).", "relaxations with the treatment undone, on the learned potential PET-MAD-S (1.6): 24 s on 32 vCPUs (AMD EPYC).", "r²SCAN+rVV10 relaxations of the surfaces that products leave behind, in our DFT code, with other functionals' single points, 2 runs (79 to 84 atoms): 1,375 to 3,152 s each on 32 vCPUs (Intel Xeon).", "basin hopping on the learned potentials PET-MAD-XS and PET-MAD-S (1.6), 2 runs (88 atoms): 1,275 to 1,434 s each on 16 vCPUs (AMD EPYC, Intel Xeon).", "r²SCAN+rVV10 relaxations of a coverage's candidates in our DFT code, with other functionals' single points (88 atoms): 3,935 s on 32 vCPUs (Intel Xeon).", "relaxations with a learned potential, and not DFT (88 atoms): 1 s on one shared H100."]}